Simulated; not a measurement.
{"formula": "Mg6Sn2Ge", "space_group": "P-3m1", "property": "effective masses", "method": {"name": "r²SCAN without spin–orbit coupling or phonons, as the bare bands' conductivity masses, averaged over each edge's carriers at 300 K", "program": "The DFT code and BoltzTraP2 26.3.1", "known_error": "In our tests against HSE06 with spin–orbit coupling, r²SCAN's mean masses were 8% off for the electrons of 12 semiconductors and 13% off for the holes of nine, which were mostly too light."}, "notes": ["A carrier's mass is the harmonic mean over directions.", "The distance to the next band is the least at one k-point, among the states within 0.1 eV of the edge.", "Spin–orbit coupling on its heavy atoms can change the masses markedly.", "Spin–orbit coupling splits a degenerate valence top, and can make the holes' density-of-states mass lighter.", "The remaining notes are on the crystal's structure and ground state.", "With spin–orbit coupling a gap in r²SCAN is usually too narrow, so it needn't be nearer the real one than the gap without."], "caution": "The crystal's structure or ground state is in some doubt; see the notes after the results.", "values": {"electron_mass_mₑ": 0.3, "electron_masses_by_direction_mₑ": {"in the ab plane": 0.23, "along c": 0.82}, "electron_density_of_states_mass_mₑ": 0.9, "effective_density_of_conduction_states_at_300_K_per_cm3": 2.2e+19, "conduction_bottom_at": "M", "distance_to_the_next_conduction_band_eV": 0.07, "hole_mass_mₑ": 0.3, "hole_masses_by_direction_mₑ": {"in the ab plane": 0.22, "along c": 0.91}, "hole_density_of_states_mass_mₑ": 0.92, "effective_density_of_valence_states_at_300_K_per_cm3": 2.2e+19, "valence_top_at": "Γ", "distance_to_the_next_valence_band_eV": 0.0}, "structure": {"cell": {"a": 4.695, "c": 11.47}, "sites": [["Mg", "2c", 0, 0, 0.24], ["Mg", "2d", "1/3", "2/3", 0.076], ["Mg", "2d", "1/3", "2/3", 0.5848], ["Sn", "2d", "1/3", "2/3", 0.3293], ["Ge", "1a", 0, 0, 0]], "relaxed_in": "r²SCAN", "starting_structure": "a calculated one from the Materials Project"}, "ground_state": {"method": "r²SCAN", "program": "dft", "energy_above_hull_meV_per_atom": 14, "magnetic_order": "none"}, "notes_on_the_results": {"notes": ["Two bands meet at the valence top, to within 5 meV.", "The remaining notes are on the crystal's structure and ground state.", "In r²SCAN, a gap as narrow as this crystal's is often half the real one, or less."]}, "run_times": {"this_property": ["r²SCAN single point with band energies (9 atoms, 144 k-points, bands at 31 k-points): 9 s on 4 vCPUs (AMD EPYC).", "r²SCAN single point with band energies, 5 runs (9 atoms, 144 k-points): from 8 s (bands at 193 k-points) to 13 s (bands at 320 k-points) on 16 vCPUs (AMD EPYC), summing to 52 s.", "BoltzTraP2, band interpolation and Boltzmann transport (9 atoms, 6 bands, 694 irreducible k-points): 24 s on 4 vCPUs (AMD EPYC).", "Together these used 16 vCPU-minutes."]}}